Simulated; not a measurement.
{"formula": "YPd4Au3", "space_group": "Pmma", "property": "electric field gradients and quadrupole couplings", "method": {"name": "r²SCAN", "program": "our DFT code", "known_error": "These runs use's own PAW data, which differ from the ground state's."}, "notes": ["The gradients are for atoms at rest. Vzz is the tensor's principal value of largest size. A coupling is the size of eQVzz/h, for the isotope's tabulated quadrupole moment Q (Stone, IAEA, INDC(NDS)-0833, 2021). A site's number counts its element's sites in the structure's order.", "Spin–orbit coupling is left out, which can move the gradients at and beside Au. In our tests it moved some heavy elements' by next to nothing, and Bi's in Bi₂Se₃ by over half."], "caution": "Some of these results are doubtful; see the notes after them.", "values": {"sites": {"Y": {"Vzz_1e21_V_per_m2": -1.2, "asymmetry": 0.01}, "Pd1": {"Vzz_1e21_V_per_m2": 5.53, "asymmetry": 0.29, "isotope": "105Pd", "quadrupole_coupling_size_MHz": 88.3, "highest_NQR_line_MHz": 26.1}, "Pd2": {"Vzz_1e21_V_per_m2": -4.59, "asymmetry": 0.53, "isotope": "105Pd", "quadrupole_coupling_size_MHz": 73.3, "highest_NQR_line_MHz": 20.9}, "Au1": {"Vzz_1e21_V_per_m2": 16.4, "asymmetry": 0.39, "Vzz_axis": "along b (towards a neighbouring Y)", "isotope": "197Au", "quadrupole_coupling_size_MHz": 216, "highest_NQR_line_MHz": 111}, "Au2": {"Vzz_1e21_V_per_m2": -5.23, "asymmetry": 0.67, "Vzz_axis": "along b (towards a neighbouring Au)", "isotope": "197Au", "quadrupole_coupling_size_MHz": 69.2, "highest_NQR_line_MHz": 37.1}, "Au3": {"Vzz_1e21_V_per_m2": -0.71, "asymmetry": 0.71, "Vzz_axis": "along c", "isotope": "197Au", "quadrupole_coupling_size_MHz": 9.4, "highest_NQR_line_MHz": 5.09}}}, "structure": {"cell": {"a": 9.305, "b": 6.015, "c": 4.89}, "sites": [["Y", "2a", 0, 0, 0], ["Pd", "4h", 0, 0.2557, 0.5], ["Pd", "4k", 0.25, 0.2614, 0.1408], ["Au", "2b", 0, 0.5, 0], ["Au", "2e", 0.25, 0, 0.6053], ["Au", "2f", 0.25, 0.5, 0.6449]], "relaxed_in": "r²SCAN", "starting_structure": "a calculated one from the Alexandria database"}, "ground_state": {"method": "r²SCAN", "program": "our DFT code", "energy_above_hull_meV_per_atom": 24, "magnetic_order": "none"}, "notes_on_the_results": {"notes": ["At Au3, a coarser mesh of k-points changes the gradient by 13%.", "By Löwdin's projections in our DFT code, Au1's d orbitals hold 9.72 electrons, and dxy + dx²−y² − (dxz + dyz)/2 − dz² is +0.06, with z along the axis of Vzz; Au2's d orbitals hold 9.68 electrons, and dxy + dx²−y² − (dxz + dyz)/2 − dz² is −0.05, with z along the axis of Vzz; Au3's d orbitals hold 9.73 electrons, and dxy + dx²−y² − (dxz + dyz)/2 − dz² is +0.01, with z along the axis of Vzz. These counts move charge from anions to cations, so they compare only between sites with like neighbours, and to about 0.03 electron. A positive imbalance makes Vzz more positive, but uneven p orbitals, which aren't counted, often outweigh it.", "The gradient at Pd1 and Pd2 is what is left of large parts that cancel. In our repeats of gradients over 0.3 × 10²¹ V/m² that passed our other checks, our DFT code's and VASP's sizes differed by over a quarter at 3 of 36 sites of Pd.", "The gradient at Au1, Au2 and Au3 is less sure than the known error says. Those of linear gold(I) were 11 to 38% too small, and those of square-planar gold(III) up to 1.9 mm/s off, most of all where the measured one is near zero.", "At Y, Pd1 and Pd2, a coarser mesh of k-points may change the gradient by up to a quarter, or by 0.04 × 10²¹ V/m² where it is small."]}, "run_times": {"this_property": ["Our DFT code, r²SCAN single point with electric field gradients (16 atoms, 700 k-points): 2.3 min on 4 vCPUs (Intel Xeon).", "Our DFT code, r²SCAN single point with electric field gradients on a coarser k-mesh as a check (16 atoms, 336 k-points): 28 s on 4 vCPUs (AMD EPYC).", "Our DFT code, r²SCAN single point (16 atoms, 336 k-points): 16 s on 16 vCPUs (AMD EPYC).", "Together these used 15 vCPU-minutes."]}}